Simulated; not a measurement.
{"formula": "Tl6CoCl8", "space_group": "R-3m", "property": "Bader charges", "method": {"name": "r²SCAN+U+rVV10 (U = 2.3 eV on Co), with Bader's analysis of the density", "program": "our DFT code", "known_error": "In our tests on over 100 crystals, our DFT code's and VASP's mean charges of an element differed by 0.01 e in the median, and by about 0.3 e at most, in perchlorates, where our DFT code's match a calculation with all the electrons."}, "notes": ["A Bader charge is not an oxidation state: in a salt it's usually smaller, and in an alloy it also counts how the atoms share the space.", "Our own script averages the atoms' charges, and gives any maximum of the density on a bond between two like atoms of a non-metal or metalloid to those atoms.", "The values leave out spin–orbit coupling.", "The remaining notes are on the crystal's structure and ground state.", "In our tests on five chlorides and bromides, the gap in r²SCAN with a U was up to 1.5 eV too narrow.", "With spin–orbit coupling a gap in r²SCAN+U+rVV10 is usually too narrow, so it needn't be nearer the real one than the gap without.", "r²SCAN+U+rVV10 can choose the wrong magnetic order, or give one to a crystal that really has none.", "With a U, an order of the d orbitals can distort a crystal far more than it really does."], "caution": "The crystal's structure or ground state is in some doubt; see the notes after the results.", "structure": {"cell": {"a": 8.868, "c": 21.561}, "sites": [["Tl", "9d", 0.5, 0, 0.5], ["Tl", "9e", 0.5, 0, 0], ["Co", "3a", 0, 0, 0], ["Cl", "6c", 0, 0, 0.25], ["Cl", "18h", 0.1333, 0.8667, 0.0664]], "relaxed_in": "r²SCAN+U+rVV10 (U = 2.3 eV on Co)", "starting_structure": "a calculated one, made by putting other elements into a structure from the Materials Project or the Crystallography Open Database and relaxing it with the learned potential PET-OMat"}, "values": {"mean_charges_e": {"Tl": 0.74, "Co": 1.29, "Cl": -0.71}, "mean_basin_volumes_Å3": {"Tl": 32.1, "Co": 11.0, "Cl": 30.4}}, "ground_state": {"method": "r²SCAN+U+rVV10", "program": "our DFT code", "energy_above_hull_meV_per_atom": 66, "magnetic_order": "ferromagnetic", "kind_of_order_is_decided_in_this_method": false}, "notes_on_the_results": {"notes": ["The basins leave out 9% of the cell, where the density is under 0.001 electrons per bohr³.", "The remaining notes are on the crystal's structure and ground state.", "The crystal's structure is within 0.1 Å of space group Fm-3m.", "The crystal's relaxation began in space group Fm-3m with 15 atoms in the primitive cell, and didn't keep that symmetry.", "The magnetic order is undecided, since the lowest states are too close to rank with confidence. The spins lie 8.8 Å or more apart and hardly couple, so they would be paramagnetic at all but the lowest temperatures.", "The gap depends on the order: in r²SCAN+U+rVV10 and on the same k-points, another state, with opposed spins and no net moment, has a gap that is 0.05 eV wider."]}, "run_times": {"this_property": ["Our DFT code, r²SCAN+U+rVV10 single point with Bader charges (15 atoms, 108 k-points, spin-polarised): 37 s on 16 vCPUs (Intel Xeon)."]}}